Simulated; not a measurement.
{"formula": "ZrNi2P2", "space_group": "I4/mmm", "property": "surface energy and work function", "of": {"face": "(1 0 1)", "termination": "P, with Ni at 0.45 Å beneath it as cut"}, "method": {"name": "r²SCAN on a slab", "program": "dft", "known_error": "In our r²SCAN tests, work functions were 0.2 eV too low on average and up to 0.7 (37 faces of 16 crystals), and five elements' mean surface energies within 21% of measurement; compounds' are untested."}, "notes": ["The slab has no spin, so any moment that Ni would take up at the face is left out.", "The surface stress is rough: in our test on one face of a metal, it went from 0.8 to 1.9 N/m with the mesh and the thickness.", "The cut breaks 21.3 Zr–P (2.84 Å), 10.7 Ni–Ni (2.61 Å), 10.7 Ni–P (2.23 Å), 10.7 Zr–Ni (3.00 Å), 5.3 P–P (2.24 Å) and 5.3 Zr–Zr (3.69 Å) bonds per nm², for the two new faces together.", "The slab is bare and stoichiometric. A learned potential (PET-OMat) chose its cut and starting positions, from which r²SCAN relaxed it. A reconstruction may have been missed, and no other thickness was tried.", "The remaining notes are on the crystal's structure and ground state.", "A real form can lie above another if it is made at high pressure or temperature. DFT can also misrank two forms, as r²SCAN puts rutile above anatase, and hcp Co above bcc."], "caution": "The crystal's structure or ground state is in some doubt; see the notes after the results.", "structure": {"cell": {"a": 3.695, "c": 9.447}, "sites": [["Zr", "2a", 0, 0, 0], ["Ni", "4d", 0, 0.5, 0.25], ["P", "4e", 0, 0, 0.3813]], "relaxed_in": "r²SCAN", "starting_structure": "a calculated one from the Materials Project", "slab": {"atoms": 25, "thickness_A": 17.2, "surface_cell": {"a": 3.69, "b": 5.4, "gamma": 110.0}}}, "values": {"surface_energy_J_per_m2": 1.3, "work_function_eV": 5.16, "tensile_surface_stress_averaged_over_directions_N_per_m": 1.9, "outer_atoms_move_out_from_slab_middle_A": {"P": 0.02}}, "ground_state": {"method": "r²SCAN", "program": "dft", "energy_above_hull_meV_per_atom": 101, "magnetic_order": "none"}, "notes_on_the_results": {"notes": ["Another cut of this face gives 1.24 J/m², as the mean of its two sides.", "The remaining notes are on the crystal's structure and ground state.", "Another structure of this formula, one from Alexandria in space group P-3m1, lies 92 meV per atom below the crystal."]}, "run_times": {"this_property": ["The learned potential PET-OMat, first guess at the structure, which DFT may not use (5 atoms): 10 s on 4 vCPUs (AMD EPYC).", "The learned potential PET-OMat, screening and relaxations of candidate slabs, 3 runs (at most 112 atoms): from 33 s (1 face) to 2.7 min (12 faces) on 16 vCPUs (AMD EPYC), summing to 4.3 min.", "r²SCAN relaxation in a fixed cell, 4 runs (cell with vacuum): from 29 s (25 atoms, 100 k-points, 5 steps) to 56 s (25 atoms, 100 k-points, 8 steps) on 16 vCPUs (AMD EPYC), summing to 2.9 min.", "r²SCAN single point, 5 runs: from 29 s (10 atoms, 1,680 k-points) to 59 s (25 atoms, 225 k-points, cell with vacuum) on 16 vCPUs (AMD EPYC), summing to 3.7 min.", "r²SCAN single point, 2 runs (5 atoms): 38 s (4,275 k-points) and 58 s (3,360 k-points) on 4 vCPUs (AMD EPYC).", "Together these used 3.0 vCPU-hours.", "These runs were for 4 cuts of its faces together."]}}